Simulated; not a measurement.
{"formula": "CaZnMn3Si5O15", "space_group": "P-1", "property": "orbital make-up of the electronic states", "method": {"name": "r²SCAN+U (U = 1.7 eV on Mn), with Löwdin's projections of the states", "program": "our DFT code", "known_error": "In our tests on eleven compounds of Cr to Ni, VASP's U, which acts on other orbitals than our DFT code's, gave the d states 1 to 9 points more of the valence edge, in one made the lowest empty state another band's, and moved the d states' centre up by up to 0.4 eV and the anion's p down by up to 0.6 in the five where those were compared, while another choice of orbitals often changes a share by 10 to 60% of itself."}, "notes": ["Our DFT code projects the states on free atoms' orbitals, made orthogonal by Löwdin's method, and our own script averages over energy, so counts and shares are approximate.", "A shell's centre is the mean energy of the middle 80% of its filled states, over all its element's atoms, and its marks are the means around their 10% and 90% points. Its count includes its share of the bonds, so a formally empty shell has one too.", "What a shell has below the lowest energy that is counted, as in the 2s bands of N, O and F, is left out, so its count can be short.", "In our tests against measurement (in arXiv:1505.05245 and arXiv:2007.11150), r²SCAN put the d states of Zn and Cd 1.6 to 3.2 eV too high.", "Energies are from the valence-band top, and states are counted down to −12 eV, or −17 for Zn 3d. A shell may have gaps between its marks, so its centre is a mean and needn't be a level. Weight in a distant band can pull a mark far out, and the centre too.", "The U lowers the filled states of the shell that it acts on and raises the empty ones, so these figures depend on its size.", "The shares of the highest filled and the lowest empty state are means over any states that are degenerate with them. Those within 0.3 eV can differ, since a flatter band nearby can outweigh that state.", "The empty d shell of Ca is projected on for the shares, and not for the counts.", "The d shell of Ca is wide enough to take in part of the neighbours' states, so its weight in the filled states can be too high.", "The remaining notes are on the crystal's structure and ground state.", "In our tests on oxides of divalent Mn or Ni, the gap in r²SCAN with a U was mostly too narrow, by up to 1.8 eV.", "r²SCAN+U can choose the wrong magnetic order, or give one to a crystal that really has none."], "caution": "Some of these results are doubtful; see the notes after them.", "values": {"filled_shells": {"Zn 3d": {"electrons_per_atom": 9.9, "centre_eV": -5.28, "lower_mark_eV": -6.5, "upper_mark_eV": -3.0}, "Mn 3d": {"electrons_per_atom": 5.2, "centre_eV": -2.27, "lower_mark_eV": -4.8, "upper_mark_eV": -0.4}, "Si 3p": {"electrons_per_atom": 0.9, "centre_eV": -5.88, "lower_mark_eV": -8.3, "upper_mark_eV": -3.0}, "O 2p": {"electrons_per_atom": 5.2, "centre_eV": -4.19, "lower_mark_eV": -7.3, "upper_mark_eV": -1.9}}, "shares_within_0.3_eV_of_the_valence_band_top_percent": {"Mn 3d": 56, "O 2p": 39, "Si 3p": 1, "the rest": 4}, "shares_within_0.3_eV_of_the_conduction_band_bottom_percent": {"O 2p": 4, "Mn 3d": 2, "Si 3p": 2, "the rest": 91}, "shares_of_the_highest_filled_state_percent": {"Mn 3d": 54, "O 2p": 42, "Si 3p": 1, "the rest": 4}, "shares_of_the_lowest_empty_state_percent": {"Mn 3d": 2, "O 2p": 2, "Si 3p": 1, "the rest": 95}}, "structure": {"cell": {"a": 6.716, "b": 7.714, "c": 11.72, "alpha": 105.28, "beta": 92.03, "gamma": 93.36}, "sites": [["Ca", "2i", 0.1294, 0.0451, 0.1959], ["Zn", "2i", 0.3118, 0.3156, 0.4814], ["Mn", "2i", 0.3147, 0.4924, 0.7725], ["Mn", "2i", 0.3733, 0.6827, 0.0573], ["Mn", "2i", 0.4629, 0.8832, 0.3549], ["Si", "2i", 0.0013, 0.2248, 0.6215], ["Si", "2i", 0.1399, 0.269, 0.9726], ["Si", "2i", 0.2068, 0.4592, 0.2437], ["Si", "2i", 0.2597, 0.7415, 0.5892], ["Si", "2i", 0.3502, 0.9262, 0.8465], ["O", "2i", 0.0106, 0.5761, 0.2801], ["O", "2i", 0.0597, 0.7347, 0.5057], ["O", "2i", 0.0788, 0.7422, 0.0857], ["O", "2i", 0.1345, 0.3139, 0.1171], ["O", "2i", 0.1516, 0.9241, 0.3528], ["O", "2i", 0.2019, 0.055, 0.9363], ["O", "2i", 0.2055, 0.8604, 0.7224], ["O", "2i", 0.2392, 0.2023, 0.6221], ["O", "2i", 0.2433, 0.3254, 0.3247], ["O", "2i", 0.3101, 0.3996, 0.9368], ["O", "2i", 0.3184, 0.5477, 0.6001], ["O", "2i", 0.3911, 0.5985, 0.2346], ["O", "2i", 0.3934, 0.7518, 0.8905], ["O", "2i", 0.4485, 0.838, 0.5398], ["O", "2i", 0.4591, 0.9545, 0.1786]], "relaxed_in": "r²SCAN+U (U = 1.7 eV on Mn)", "starting_structure": "a calculated one from the Open Quantum Materials Database"}, "ground_state": {"method": "r²SCAN+U", "program": "our DFT code", "energy_above_hull_meV_per_atom": 2, "magnetic_order": "antiferromagnetic", "kind_of_order_is_decided_in_this_method": false}, "notes_on_the_results": {"notes": ["The rest of the states lies in shells that aren't named, such as most elements' outer s, or in no orbital, as between the atoms. At the conduction-band bottom it is so large that the named shells are a poor description. Most metals' empty p shells aren't projected on, so their neighbours' counts and shares take in part of that weight.", "The remaining notes are on the crystal's structure and ground state.", "The magnetic order is undecided, since the lowest states are too close to rank with confidence.", "The gap depends on the order: in r²SCAN+U and on the same k-points, another state, with a net moment of 5.0 μB per formula unit, has a gap that is 0.08 eV narrower."]}, "run_times": {"this_property": ["Our DFT code, r²SCAN+U single point with density of states, 2 runs (50 atoms, 48 k-points, 360-point k-mesh for the density of states, spin-polarised): 17 to 22 min each on 16 vCPUs (AMD EPYC).", "Of these, the runs added for the analysis of the shells (methods run: r²SCAN+U) used 5.8 vCPU-hours.", "Of these, the runs added for the analysis of the band edges (methods run: r²SCAN+U) used 4.6 vCPU-hours.", "A calculation may also rest on runs that weren't added for it."]}}